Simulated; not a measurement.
{"formula": "RhCu8Zn6", "space_group": "R-3", "property": "optical response and colour of a metal", "method": {"name": "r²SCAN", "program": "dft", "known_error": "In our tests on 21 metals, its reflectance near 633 nm missed the measured one by 4 percentage points in the median, but by 19 to 28 in copper, TiN and AuAl₂, and in an earlier test by 38 in VN."}, "notes": ["The spectrum is that of independent particles, without local fields or spin–orbit coupling. The free electrons' damping isn't calculated, but taken as 0.1 eV. The transitions between bands are smeared by 0.1 eV, and their lifetimes, which would smooth peaks and dips, are left out.", "A reflectance is a flat surface's at normal incidence, and the colour is that of its mirror reflection in daylight. They and ε are means over polarisations. The film is free-standing and has that mean ε, and the sunlight is AM1.5G. The sphere is far smaller than the wavelength, and a value for a range is a mean over photon energy.", "r²SCAN puts the filled d bands of Cu too high, so any transitions from them begin too low, in a true metal by some tenths of an eV.", "The lowest plasmon is taken as the first energy at which ε₁ rises through zero with an ε₂ under 2, or under 5 if that zero is sharp. The strongest peak of energy loss can lie far higher. Over 8 eV ε₁ often grazes zero, so the plasmon can be many eV wide, and another zero could have counted. Its energy hasn't been tested against measurement."], "values": {"unscreened_plasma_energy_of_free_electrons_eV": 5.54, "least_unscreened_plasma_energy_over_polarisations_eV": 5.02, "polarisation_of_plasmon_and_onset": "across c", "lowest_plasmon_eV": 12.75, "interband_onset_eV": null, "reflectance_percent": {"450 nm": 54, "550 nm": 66, "633 nm": 70, "650 nm": 70}, "permittivity_at_633_nm": {"ε1": -12, "ε2": 16}, "interband_ε2": {"0.5 eV": 113, "0.75 eV": 63, "1 eV": 34, "1.25 eV": 24, "1.5 eV": 20, "2 eV": 15, "3 eV": 8.6, "5 eV": 6.4}, "plasmonic_quality_−ε1/ε2_at_633_nm": 0.78, "colour_CIELAB": {"L*": 85, "a*": -1, "b*": 10, "C*": 10}, "sunlight_absorbed_by_an_opaque_piece_percent": 29, "daylight_through_a_10_nm_film_percent": 30, "width_of_hyperbolic_range_eV": 0.0, "absorption_of_a_small_sphere_in_water_um2_per_um3": {"400 to 700 nm": 22, "700 to 1350 nm": 3.8}, "mean_interband_ε2_from_800_to_2500_nm": 45}, "structure": {"cell": {"a": 6.45, "c": 16.117}, "sites": [["Rh", "3a", 0, 0, 0], ["Cu", "6c", 0, 0, 0.1591], ["Cu", "18f", 0.0422, 0.2543, 0.5599], ["Zn", "18f", 0.0423, 0.2591, 0.721]], "relaxed_in": "r²SCAN", "starting_structure": "a calculated one from the Alexandria database"}, "ground_state": {"method": "r²SCAN", "program": "dft", "energy_above_hull_meV_per_atom": 106, "magnetic_order": "none"}, "notes_on_the_results": {"notes": ["The free electrons' plasma energy is 5.54 eV (5.8 across c and 5.0 along c). The plasmon is given for light polarised across c, where the crystal conducts best. With the transitions between bands, the lowest plasmon lies at 12.75 eV, where that polarisation's ε₁ rises through zero and ε₂, with the free electrons' part, is 1.4.", "For light polarised across c, the ε₂ of the transitions between bands is already over 1 at 0.3 eV, the lowest energy that is looked at, so no onset is given. A clear window, in which it stays under 1 just above the plasmon, is looked for only where the plasmon lies under 5 eV.", "At 633 nm, by axis, ε is −15 + 13i across c and −6.7 + 21i along c. Depending on the polarisation, it reflects 74% across c and 61% along c, a contrast of 13 points.", "The absorption of a small sphere of it in water has no strong, clear peak between 0.5 and 5 eV, but rises to 85 μm² per μm³ by 5 eV. The sphere's plasmon needs ε₁ near −3.5 and a small ε₂.", "From 3.35 eV to 3.55 eV, ε₁ is negative for one polarisation and positive for another. But to count as hyperbolic it has to be larger in size than ε₂ in both, and no such range is 0.05 eV wide. Within that stretch it comes nearest at 3.44 eV, where ε is −1.6 + 9.8i across c and 0.64 + 9.6i along c."]}, "run_times": {"this_property": ["r²SCAN single point with independent-particle optics (15 atoms, 7×7×7 k-mesh, 191 bands, k·p interpolation between the k-points): 2.4 min on 16 vCPUs (Intel Xeon)."]}}